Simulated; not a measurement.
{"formula": "GdAg3P2S8", "space_group": "C2/c", "property": "relaxed structure and formation energy", "method": {"name": "r²SCAN", "program": "dft", "known_error": "On compounds other than oxides and halides in our tests, it missed measured formation enthalpies by 0.06 eV per atom and volumes by 1.6% on average. Its competing phases and elements may have used any of our builds. Put on one zero, their energies agreed within 0.13 meV per atom in nine of ten, but about one magnetic run in fifty ended in another state."}, "notes": ["A learned potential took the relaxation's first steps, and DFT finished it. No distortion of lower symmetry was looked for, except any that an order of spins or orbitals brings, so the crystal may be unstable against one.", "The hull is built from a list of measured and predicted phases of these elements, in the same method. Most of those were relaxed by a learned potential and then loosely by DFT, which in a few left the potential's cell as it was.", "In our tests the cohesive energies of 22 transition metals missed by 0.4 eV per atom on average, and a compound carries its elements' errors in proportion.", "A label such as Ag1 counts that element's sites, in the structure's order.", "Our list of phases has no other structure of this formula, so none was compared.", "The gap in r²SCAN is typically 20 to 30% too narrow, by our tests.", "r²SCAN can choose the wrong magnetic order, or give one to a crystal that really has none."], "caution": "Some of these results are doubtful; see the notes after them.", "structure": {"cell": {"a": 17.014, "b": 9.308, "c": 9.483, "beta": 123.32}, "sites": [["Ag", "4e", 0, 0.0694, 0.25], ["Ag", "8f", 0.1506, 0.1133, 0.773], ["Gd", "4e", 0, 0.4656, 0.25], ["P", "8f", 0.0986, 0.2563, 0.0677], ["S", "8f", 0.0415, 0.3209, 0.5788], ["S", "8f", 0.1252, 0.0524, 0.0219], ["S", "8f", 0.136, 0.261, 0.312], ["S", "8f", 0.1691, 0.4047, 0.0205]], "relaxed_in": "r²SCAN", "before_relaxation": {"source": "a guess, made by putting other elements into another crystal's structure, and relaxing or resizing it with learned potentials", "space_group": "C2/c", "cell": {"a": 17.141, "b": 9.32, "c": 9.445, "beta": 123.41}, "sites": [["Ag", "4e", 0, 0.0744, 0.25], ["Ag", "8f", 0.1491, 0.1082, 0.7673], ["Gd", "4e", 0, 0.4675, 0.25], ["P", "8f", 0.0987, 0.2576, 0.0679], ["S", "8f", 0.0403, 0.3199, 0.5803], ["S", "8f", 0.1252, 0.0556, 0.0195], ["S", "8f", 0.1346, 0.2611, 0.3123], ["S", "8f", 0.1693, 0.4066, 0.0248]]}}, "values": {"formation_energy_eV_per_atom": -0.674, "energy_above_hull_meV_per_atom": 0, "cohesive_energy_eV_per_atom": 3.75, "band_gap_eV": 2.15, "gap_is_direct": false, "least_direct_gap_eV": 2.2, "density_g_per_cm3": 4.23, "volume_Å3_per_atom": 22.41, "magnetic_order": "ferromagnetic", "kind_of_order_is_decided_in_this_method": false, "net_moment_μB_per_formula_unit": 7.0, "dimensions_of_bonding": 3, "is_polar": false, "nearest_neighbours_Å": {"P–S": 2.03, "Ag–S": 2.54, "Gd–S": 2.8}, "neighbours": {"Ag1": "4 S (2 at 2.54 and 2 at 2.72 Å) and 2 Ag at 2.98 Å [AgS₄, with angles of 86, 98, 127 and 131°]", "Ag2": "4 S at 2.58 to 2.68 Å and 1 Ag at 2.98 Å [AgS₄, with angles of 91 to 132°]", "Gd": "8 S at 2.80 to 3.10 Å [GdS₈ triangular dodecahedron]", "P": "4 S at 2.03 to 2.08 Å", "S1": "1 P at 2.08 Å, 1 Ag at 2.61 Å and 2 Gd at 2.89 and 3.10 Å", "S2": "1 P at 2.05 Å and 3 Ag (1 at 2.54, 1 at 2.67 and 1 at 2.68 Å)", "S3 and S4": "1 P at 2.03 to 2.04 Å, 1 Ag at 2.58 to 2.72 Å and 1 Gd at 2.80 to 2.86 Å"}, "shortest_distances_of_other_pairs_Å": {"Ag–Gd": 3.69}, "lowest_mixture_of_other_formulas": [{"formula": "Ag3PS4", "space_group": "Pmn2_1", "share_of_atoms": 0.571, "formation_energy_eV_per_atom": -0.266, "structure_is_from": "the Materials Project"}, {"formula": "GdPS4", "space_group": "I4_1/acd", "share_of_atoms": 0.429, "formation_energy_eV_per_atom": -1.219, "structure_is_from": "the Materials Project"}], "energy_above_that_mixture_meV_per_atom": 0}, "notes_on_the_results": {"notes": ["The lowest orders that were compared lie within 1 meV per magnetic atom of each other, so in this method the crystal would order only below about 10 K, if at all, unless other pairs of spins couple more strongly.", "Through its 4 S, Ag1 shares an edge with 1 Gd, and corners with 4 Ag (Ag–S–Ag 70 to 106°) and 4 P. Through its 4 S, Ag2 shares corners with 4 Ag (Ag–S–Ag 70 to 152°), 3 Gd and 4 P. Through its 8 S, Gd shares edges with 1 Ag, 2 Gd and 4 P, and corners with 6 Ag. Through its 4 S, P shares edges with 2 Gd, and corners with 6 Ag.", "The formation energy is relative to fcc Ag, ferromagnetic hcp Gd, black P (measured enthalpies usually start from red P or else from white P, which lies higher) and orthorhombic S₈.", "The relaxed crystal is itself among the listed phases, one built by analogy with a form of YAg₃P₂S₈.", "The magnetic order is undecided, since the lowest states are too close to rank with confidence.", "The band gap runs from the top of the valence bands at the zone-boundary point k = (0.5, 0.5, −0.5) in the majority spin to the bottom of the conduction bands at the zone-boundary point k = (0.5, 0.5, 0) in the other. The least direct gap within one spin lies at a point near k = (0.97, 0, −0.28). Here k is in the reciprocal axes of the conventional cell."]}, "run_times": {"relaxation_and_ground_state": ["The learned potential PET-OMat, first guess at the structure, which DFT may not use (28 atoms): 16 s on 4 vCPUs (Intel Xeon).", "r²SCAN single point, 15 runs (spin-polarised): from 8 s (28 atoms, 16 k-points, light settings) to 2.3 min (56 atoms, 32 k-points) on 16 vCPUs, summing to 9.5 min.", "r²SCAN relaxation (28 atoms, 16 k-points, spin-polarised, 7 steps): 37 s on 16 vCPUs (Intel Xeon).", "r²SCAN single point with band energies, 3 runs (28 atoms, 4×4×4 k-mesh, spin-polarised): from 55 s (bands at 37 k-points) to 2.0 min (bands at 64 k-points) on 16 vCPUs (Intel Xeon), summing to 4.4 min.", "Together these used 3.9 vCPU-hours."]}}